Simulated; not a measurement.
{"material": "amorphous Cu₆₇Ta₂₈Si₅", "family": "amorphous metals", "design": {"base": "Cu", "second": "Si", "second_percent": 5, "third": "Ta", "third_percent": 28, "fourth": null, "fourth_percent": 0}, "nominal_atomic_percent": {"Cu": 67.0, "Si": 5.0, "Ta": 28.0}, "method": "One cell of this glass, which learned potentials quenched from the melt and DFT then relaxed. One cell's values scatter about the glass's. So fast a quench leaves more disorder than a real glass has, and the composition may really crystallise or unmix. VASP then calculated the cells in r²SCAN at one k-point, without spin. A cell counts as relaxed if no force is over 0.15 eV/Å. For the moduli, our DFT code relaxed the atoms of this cell further, to a tolerance of 0.01 eV/Å, in r²SCAN at one k-point, at VASP's volume and with spin treated as in VASP. No atom moved by more than 0.05 Å. Our DFT code then relaxed the atoms again under each of six strains, at ±1%. A cell gives no moduli if an atom then moves by over 0.15 Å. One k-point is coarse for a metal, so a finer mesh could move the moduli either way. The moduli are Voigt's averages, an upper bound. Neighbours are counted within the mean of their solid-angle shells, and their means are over the atoms. The mean bond length averages each kind of bond's median. The formation energy is from the elements' crystals and molecules, whose runs had their own cutoff and k-meshes, with no correction.", "check_against_measurements": {"summary": "Against measurements on amorphous metals, this method's mean error, and its root-mean-square error in a change, were: density 3% high and 9% (31 cases); Young's modulus 9% low and 17% (58 cases, and 2 with no value). Over amorphous materials of all sorts, they were 1% high and 2% for 50 bond lengths, and 1% high and 13% for 53 coordination numbers. No formation energy or thermal conductivity was compared. Magnetisations were compared almost only for alloys rich in Fe, Co and Ni. The spins start parallel, so a dilute alloy can keep a moment here and really be no ferromagnet, as Co₄₅Y₅₅ did, with 0.12 T. Moduli for which DFT relaxed the atoms under strain, as here, weren't compared with measurements. In those that were, a learned potential proposed how the atoms shift, which relaxes them less fully, and so gives stiffer values. So this record's method is probably further below measured moduli, on average, than that comparison shows.", "properties": {"density": {"bar": "missed, with an error in a change of 9%, against a bar of 5.5% and 80% for predicting no change", "least_change_taken_as_resolved": "10%"}, "Young's modulus": {"bar": "unchecked", "least_change_taken_as_resolved": "22%"}}}, "atoms_in_the_cell": {"Cu": 66, "Si": 5, "Ta": 28}, "density_g_per_cm3": 11.553, "youngs_modulus_gpa": 105.642, "mean_coordination": 12.061, "mean_bond_length_angstrom": 2.663, "formation_energy_ev_per_atom": 0.086, "bulk_modulus_gpa": 170.774, "shear_modulus_gpa": 37.813, "failures": [], "structure_from_the_learned_potential": {"cubic_cell_side_angstrom": 11.05, "positions_angstrom": {"Cu": [[7.68, 2.858, 4.348], [4.413, 5.714, 9.674], [1.233, 3.501, 10.103], [2.403, 1.745, 9.007], [8.771, 10.706, 1.741], [6.975, 5.94, 9.816], [1.414, 5.161, 3.513], [5.606, 3.031, 2.822], [8.458, 9.703, 10.555], [8.496, 0.806, 7.864], [7.946, 3.707, 10.09], [3.307, 6.417, 4.855], [5.62, 3.7, 8.85], [7.157, 3.0, 7.021], [2.285, 4.816, 6.255], [0.839, 3.085, 4.707], [9.062, 1.046, 10.46], [7.398, 9.73, 6.644], [5.747, 10.153, 2.036], [1.989, 7.454, 6.903], [10.724, 9.949, 10.134], [9.532, 10.694, 5.968], [10.086, 3.577, 0.188], [7.528, 0.837, 5.493], [0.901, 7.451, 4.869], [7.658, 7.698, 8.048], [3.376, 3.535, 4.378], [4.912, 4.41, 6.219], [3.105, 4.057, 8.361], [4.091, 2.218, 7.166], [10.833, 7.065, 7.976], [3.486, 3.403, 1.89], [0.451, 9.368, 6.306], [1.992, 6.089, 8.914], [3.299, 8.265, 8.922], [0.655, 0.655, 5.454], [10.17, 6.557, 3.498], [4.202, 6.496, 7.353], [4.628, 1.089, 0.744], [5.921, 0.696, 7.262], [5.121, 9.378, 7.586], [10.862, 5.584, 10.046], [1.027, 3.502, 1.636], [4.625, 0.901, 9.291], [0.387, 1.265, 10.402], [6.13, 2.941, 0.414], [6.894, 1.689, 9.37], [0.483, 4.308, 7.984], [5.057, 9.915, 10.592], [6.897, 0.403, 0.359], [9.491, 9.352, 8.091], [1.596, 2.444, 6.875], [5.506, 5.292, 3.963], [4.201, 1.09, 3.144], [8.2, 2.357, 1.54], [6.841, 0.928, 3.073], [9.243, 7.462, 9.873], [5.661, 7.87, 9.41], [10.48, 1.659, 1.483], [5.441, 2.197, 5.129], [6.865, 10.248, 8.998], [0.063, 5.758, 1.43], [9.895, 2.739, 8.917], [7.453, 4.413, 2.591], [2.339, 1.633, 0.571], [3.89, 3.24, 10.514]], "Si": [[6.423, 5.597, 7.548], [3.828, 8.453, 5.859], [1.054, 9.039, 8.453], [3.575, 5.811, 2.619], [3.044, 1.289, 5.213]], "Ta": [[6.889, 8.064, 0.826], [9.739, 2.702, 6.234], [8.62, 5.668, 0.698], [9.926, 3.922, 3.234], [5.627, 5.505, 1.06], [4.896, 8.007, 3.279], [3.939, 7.673, 0.472], [5.205, 10.465, 4.973], [2.355, 9.922, 4.302], [10.495, 9.389, 3.812], [9.743, 8.176, 1.359], [2.799, 10.669, 7.204], [6.289, 7.556, 5.67], [10.8, 5.315, 5.759], [8.06, 5.142, 5.394], [2.423, 5.348, 0.379], [1.566, 1.316, 3.009], [0.087, 0.479, 8.007], [3.202, 10.042, 1.71], [2.454, 10.464, 10.112], [1.141, 7.874, 10.812], [9.657, 1.116, 3.779], [8.971, 5.189, 8.048], [0.52, 10.326, 1.474], [9.2, 7.782, 5.822], [1.633, 7.704, 2.45], [7.657, 9.523, 3.88], [7.624, 6.864, 3.184]]}}, "structure_relaxed_by_dft": {"cubic_cell_side_angstrom": 11.055, "positions_angstrom": {"Cu": [[7.733, 2.806, 4.358], [4.458, 5.7, 9.616], [1.217, 3.52, 10.092], [2.388, 1.759, 8.989], [8.795, 10.739, 1.763], [6.974, 5.956, 9.846], [1.42, 5.213, 3.564], [5.58, 3.147, 3.047], [8.448, 9.683, 10.628], [8.515, 0.868, 7.889], [7.921, 3.725, 10.214], [3.212, 6.558, 4.825], [5.607, 3.672, 8.711], [7.216, 2.992, 7.006], [2.258, 4.796, 6.19], [0.879, 3.082, 4.664], [9.054, 1.013, 10.507], [7.374, 9.731, 6.708], [5.758, 10.199, 2.047], [1.896, 7.352, 6.89], [10.702, 9.939, 10.158], [9.526, 10.701, 5.975], [10.111, 3.589, 0.242], [7.542, 0.793, 5.471], [0.821, 7.444, 4.84], [7.767, 7.572, 7.984], [3.387, 3.569, 4.332], [4.99, 4.352, 6.204], [3.104, 4.057, 8.322], [4.066, 2.188, 7.161], [10.755, 7.065, 7.984], [3.606, 3.366, 1.817], [0.446, 9.334, 6.295], [1.939, 6.039, 8.908], [3.281, 8.23, 8.819], [0.688, 0.579, 5.396], [10.113, 6.533, 3.444], [4.144, 6.402, 7.269], [4.568, 1.057, 0.687], [6.004, 0.795, 7.291], [5.042, 9.631, 7.732], [10.819, 5.552, 10.032], [1.094, 3.523, 1.738], [4.597, 0.849, 9.243], [0.376, 1.237, 10.338], [6.133, 2.917, 0.635], [6.859, 1.741, 9.452], [0.489, 4.232, 7.945], [5.086, 9.886, 10.555], [6.897, 0.431, 0.399], [9.463, 9.337, 8.1], [1.599, 2.382, 6.825], [5.459, 5.443, 4.003], [4.296, 1.058, 3.12], [8.296, 2.388, 1.569], [6.864, 0.987, 3.027], [9.214, 7.444, 9.917], [5.702, 7.887, 9.269], [10.583, 1.649, 1.456], [5.451, 2.133, 5.185], [6.949, 10.307, 9.03], [0.117, 5.731, 1.416], [9.832, 2.733, 8.96], [7.44, 4.431, 2.677], [2.289, 1.703, 0.511], [3.99, 3.196, 10.448]], "Si": [[6.408, 5.622, 7.578], [3.803, 8.503, 6.033], [1.026, 9.016, 8.476], [3.576, 5.848, 2.598], [3.061, 1.286, 5.18]], "Ta": [[6.831, 8.07, 0.795], [9.796, 2.721, 6.229], [8.633, 5.681, 0.793], [9.947, 3.912, 3.229], [5.657, 5.497, 1.084], [4.841, 8.074, 3.269], [3.927, 7.62, 0.368], [5.186, 10.48, 5.046], [2.381, 9.863, 4.265], [10.454, 9.409, 3.823], [9.769, 8.177, 1.34], [2.708, 10.741, 7.241], [6.275, 7.603, 5.691], [10.757, 5.329, 5.767], [7.994, 5.124, 5.397], [2.476, 5.291, 0.358], [1.667, 1.307, 2.966], [0.065, 0.435, 7.956], [3.223, 9.99, 1.66], [2.462, 10.457, 10.104], [1.167, 7.843, 10.808], [9.758, 1.157, 3.762], [8.963, 5.101, 8.051], [0.531, 10.289, 1.502], [9.173, 7.832, 5.736], [1.607, 7.71, 2.453], [7.605, 9.554, 3.916], [7.581, 6.939, 3.173]]}}, "run_times": ["tight r²SCAN relaxation in our DFT code, 6 runs (99 to 101 atoms): 43 to 116 s each on 16 vCPUs (AMD EPYC, Intel Xeon).", "r²SCAN relaxations in our DFT code at a strain of each sign, 25 runs (99 to 101 atoms): 73 to 178 s each on 16 vCPUs (AMD EPYC, Intel Xeon)."]}